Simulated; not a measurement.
{"molecule": "CuCp(py)", "what": "The cross section and rate for the ionisation of (cyclopentadienyl)(pyridine)copper by electrons, with its polarisability, in the gas", "formula": "C10H10CuN", "ligands": {"Cp": "cyclopentadienyl", "py": "pyridine"}, "about": "Each species is calculated as one molecule in vacuum, in its lowest form found. Molecules are chosen to fill series, and some have never been made.", "series": ["The ions of MCp(py), in the gas", "The ions of Cu(py)X, in the gas", "The ions of CuCpL (L neutral), in the gas"], "method": {"structure": "The lowest form found of the neutral, a singlet, from starts that the learned potential OrbMol-v2 proposed. It was relaxed in ωB97X-D3(BJ), in PySCF.", "cross_section": "The binary-encounter-Bethe (BEB) model of Kim and Rudd (Phys. Rev. A 50, 3954), a formula with no fitted constant, on the binding and kinetic energies of Hartree–Fock orbitals from PySCF 2.15.1. Those are in def2-TZVP. The level with the largest share (91%) of the orbital that ωB97X-D3(BJ)'s ion lacks is moved to ωB97M-V's vertical ionisation energy, as is any that lies above that, and the others keep Hartree–Fock's energies, which are often too deep. The rates depend strongly on those levels, so they're rougher than the peak. It's the total over all the ions that a collision gives, but leaves out excitation followed by autoionisation. Orbitals of like energies are listed together. Atoms beyond Ne have that basis uncontracted, and SBKJC core potentials, after Huo and Kim (Chem. Phys. Lett. 319, 576). Ionisation from those cores is left out.", "on_G₀W₀'s_levels": "The same sum, on ωB97X-D3(BJ)'s orbitals in that basis, with their binding energies from PySCF's G₀W₀ (density-fitted, by analytic continuation), and with no level moved. Each estimates a band of the photoelectron spectrum, without spin–orbit coupling, though beyond about 20 eV a real band often breaks up into satellites. Levels that DFT puts deeper than 40 eV only keep DFT's energies, and are marked so. A level's make-up is Löwdin's, in the free atoms' orbitals.", "dipole_and_polarisability": "ωB97M-V without its VV10 term, in PySCF, with all electrons in x2c-TZVPPall and diffuse functions. The polarisability is the electronic part alone, from the dipole in small static fields."}, "checks_against_measurements": ["On 1 measured peak cross section of a transition metal's compound, BEB on Hartree–Fock's levels is off by 0.30 Å² (2.0%), but that is too few to judge. BEB on G₀W₀'s levels is off by 9.7%.", "The rates, and the cross sections away from the peak, aren't checked.", "On 23 measured first photoelectron bands of transition metals' compounds (mostly closed shells), G₀W₀ is off by a mean of 0.25 eV (2.6%) and at most 0.7 eV, which passes the limit of 5% that was set beforehand. Their deeper levels aren't checked.", "On 16 measured polarisabilities (of hydrides, halides, three metallocenes and OsO4), ωB97M-V is off by a mean of 0.31 Å³ (3.6%), which passes the limit of 6% that was set beforehand, as do its trends. It had no case like this one, so this counts as unchecked."], "doubts": ["Some of these results are doubtful; see the notes after them."], "vertical_ionisation_energy_eV": {"ωB97M-V": 6.6, "PBE0-D3(BJ)": 6.51, "r²SCAN-D4": 6.49, "B2GP-PLYP-D3(BJ)": 7.49}, "Hartree–Fock_orbitals_[binding_eV,kinetic_eV,electrons]": [[6.9, 47.2, 4, "moved to the ionisation energy"], [10.3, 29.2, 2], [10.8, 199.4, 2], [11.2, 70.5, 2], [12.2, 237.2, 4], [12.4, 203.1, 2], [12.6, 159.1, 2], [13.1, 48.8, 4], [13.2, 37.5, 2], [14.1, 68.6, 6], [15.0, 39.1, 2], [16.0, 34.6, 2], [17.0, 42.3, 2], [17.1, 33.1, 2], [18.0, 28.7, 2], [18.8, 35.9, 6], [19.0, 42.9, 2], [20.6, 28.2, 2], [24.3, 42.4, 4], [24.8, 41.4, 4], [29.1, 43.9, 2], [30.5, 41.2, 4], [35.4, 49.3, 2], [90.9, 137.2, 6], [139.5, 72.1, 2], [305.8, 435.9, 20], [425.1, 601.9, 2]], "BEB_cross_section_Å²": {"8 eV": 0.759, "10 eV": 1.81, "12 eV": 2.97, "15 eV": 5.25, "20 eV": 9.71, "30 eV": 17.1, "50 eV": 23.9, "70 eV": 25.7, "100 eV": 25.6, "200 eV": 21.3, "500 eV": 13.1, "1000 eV": 8.18}, "its_peak": {"eV": 82, "Å²": 25.9}, "BEB_rate_coefficient_for_Maxwellian_electrons_m³_per_s": {"kT = 2 eV": {"value": 2.1e-15, "with_the_methods'_highest_and_lowest_ionisation_energies": [1.2e-15, 2.2e-15]}, "kT = 3 eV": {"value": 9.7e-15, "with_the_methods'_highest_and_lowest_ionisation_energies": [6.9e-15, 1e-14]}, "kT = 5 eV": {"value": 4.3e-14, "with_the_methods'_highest_and_lowest_ionisation_energies": [3.6e-14, 4.5e-14]}, "kT = 10 eV": {"value": 1.9e-13, "with_the_methods'_highest_and_lowest_ionisation_energies": [1.7e-13, 1.9e-13]}}, "on_G₀W₀'s_levels": {"G₀W₀_levels_[binding_eV,kinetic_eV,electrons,make-up]": [[6.6, 85.5, 4, "78% C 2p"], [7.9, 216.3, 2, "78% Cu 3d"], [8.5, 252.3, 4, "98% Cu 3d"], [9.0, 177.6, 2, "65% Cu 3d, 31% C 2p"], [9.1, 195.8, 2, "74% Cu 3d, 24% C 2p"], [10.4, 32.2, 2, "97% C 2p"], [11.4, 44.0, 2, "66% C 2p, 26% N 2p"], [11.9, 38.2, 4, "78% C 2p"], [11.9, 54.8, 2, "50% C 2p, 29% N 2p"], [12.5, 36.3, 2, "77% C 2p"], [12.6, 43.7, 4, "66% C 2p, 26% H 1s"], [13.8, 39.3, 2, "61% C 2p, 29% H 1s"], [14.6, 31.9, 2, "61% C 2p, 33% N 2p"], [15.2, 41.5, 2, "48% C 2p, 25% N 2p"], [15.7, 33.8, 2, "71% C 2p, 25% H 1s"], [16.4, 27.9, 2, "56% C 2p, 30% H 1s"], [16.8, 36.4, 6, "45% C 2p, 29% H 1s"], [17.0, 43.0, 2, "74% C 2p"], [18.6, 28.2, 2, "53% C 2p, 24% H 1s"], [21.2, 42.1, 4, "55% C 2s, 30% C 2p"], [21.4, 43.2, 4, "42% C 2p, 29% C 2s"], [25.0, 44.9, 2, "59% C 2s"], [25.7, 39.1, 2, "63% C 2s, 25% C 2p"], [26.0, 44.9, 2, "55% C 2s, 26% C 2p"], [30.0, 50.1, 2, "38% N 2s, 34% C 2s"], [77.9, 137.1, 6, "100% Cu 3p", "DFT's"], [121.7, 71.9, 2, "99% Cu 3s", "DFT's"], [279.9, 435.4, 20, "99% C 1s", "DFT's"], [394.0, 601.4, 2, "100% N 1s", "DFT's"]], "BEB_cross_section_Å²": {"8 eV": 0.456, "10 eV": 1.4, "12 eV": 2.64, "15 eV": 5.71, "20 eV": 11.4, "30 eV": 20.2, "50 eV": 27.9, "70 eV": 29.9, "100 eV": 29.7, "200 eV": 24.6, "500 eV": 15.3, "1000 eV": 9.5}, "its_peak": {"eV": 80, "Å²": 30.1}, "BEB_rate_coefficient_for_Maxwellian_electrons_m³_per_s": {"kT = 2 eV": 1.8e-15, "kT = 3 eV": 9.5e-15, "kT = 5 eV": 4.7e-14, "kT = 10 eV": 2.2e-13}, "agreement": "Its first level, at 6.59 eV, is 1% below ωB97M-V's vertical ionisation energy without its spin–orbit shift. Its peak is 16% above that on Hartree–Fock's levels, and its rate at kT = 3 eV is 3% below theirs."}, "in_ωB97M-V": {"dipole_moment_D": 7.56, "mean_polarisability_Å³": 21.8}, "atoms_in_ωB97X-D3(BJ)_Å": "Cu 0.000 0.000 0.000; C 1.566 1.234 0.997; C 0.300 1.846 1.232; C -0.502 0.929 1.972; C 0.268 -0.250 2.196; C 1.548 -0.061 1.593; H 2.413 1.690 0.481; H 0.009 2.852 0.927; H -1.516 1.109 2.332; H -0.052 -1.128 2.758; H 2.379 -0.767 1.619; C -1.566 -0.011 -2.392; C -2.089 -0.482 -3.591; C -1.691 -1.736 -4.053; C -0.782 -2.468 -3.291; C -0.309 -1.922 -2.102; N -0.691 -0.716 -1.657; H -1.848 0.965 -1.991; H -2.798 0.133 -4.151; H -2.083 -2.135 -4.992; H -0.438 -3.455 -3.608; H 0.404 -2.459 -1.474", "notes_on_the_results": {"doubts": ["The double hybrid lies 0.89 eV outside the other functionals' range for the vertical ionisation energy. Either side may be wrong, as where one determinant describes a species badly."]}, "run_times": ["ωB97X-D3(BJ) relaxations of a neutral species, with its vibrations, and its single points in four functionals and with spin–orbit coupling, and its ions at that structure, its Hartree–Fock orbitals and its dipole in small fields, in PySCF (22 atoms): 1,089 s on 16 vCPUs (AMD EPYC).", "ωB97X-D3(BJ) single points of a neutral and its cation, with the neutral's Hartree–Fock orbitals and G0W0 levels, in PySCF (22 atoms): 337 s on 16 vCPUs (AMD EPYC)."]}